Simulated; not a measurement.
{"title": "The residual resistivity of Zr3Al (L12) with Al on sites of Zr, 5.8 for each 100 of all its sites, which is 8% of its Zr sites", "composition, at.%": {"Zr": 69.2, "Al": 30.8}, "the perfect crystal": "Zr3Al (L12), Pm-3m (221)", "series": ["The residual resistivity of Zr3Al (L12) with Al on sites of Zr", "The residual resistivity of Zr3Al (L12) with defects, about 6 for each 100 of all the crystal's sites", "The residual resistivity of aluminides with Al on sites of the other element, about 6 for each 100 of all the crystal's sites"], "method": "The Kubo–Greenwood formula, summed by our own script on the levels and velocities of plane-wave PAW DFT in VASP 6.6.1, in r²SCAN, PBEsol and LDA, all on structures that PBEsol relaxed at 400 eV on 2×2×2 k-points. Each method has one self-consistent run on each cell, on 8 other inequivalent k-points, at 400 eV, with a Gaussian smearing of 0.1 eV and the PBE PAW datasets Al and Zr_sv. The runs have no spin, and no moments were tried. A periodic cell conducts perfectly by itself, so each one's conductivity, as a mean over directions, was summed with an added scattering rate η of 0.1 to 0.5 eV (a Lorentzian's half width), and fitted to 1/(ρ + aη) + cη. The result is the cells' mean ρ, and the extrapolation is our own. The atoms are at rest, so it leaves out phonons, as well as grain boundaries, surfaces, spin–orbit coupling and localisation beyond the cell.", "structures found by": "Three supercells of different shapes each had 156 Zr and 52 Al sites. In each, 12 random Zr atoms were replaced by Al. Each cell was shaken and relaxed on the learned potential PET-MAD, and PBEsol then relaxed its atoms and its cell. The disorder is frozen in, and wasn't annealed. We didn't calculate whether the crystal would hold so much, or would hold it in this form, so a real film may instead have other defects, clusters or a second phase.", "our tests": "We compared about 680 of our results with about 3 defects for each 100 sites, in PBEsol, with the dilute limit by another method and program, which they needn't match exactly. In hosts with ample carriers, about 530 defects with no spin gave a median of 0.99 times that limit, with four fifths between 0.78 and 1.22 times, and all between 0.3 and 2.5. Another 70 weak scatterers, whose limit is under 5 µΩ·cm, gave 0.8 to 2.3 times, and 34 that were run with spin 0.2 to 1.9. In semimetals and other hosts with few carriers, 46 gave 0.1 to 3.3 times. That leaves out the cases that we call unresolved and ten whose guests lay in another place, and no larger amount was compared. The functionals share these errors, so their spread is no bound on them.", "lab check": "This method narrowly passed its lab check on crystals. r²SCAN (or PBEsol, for three with moments) was off by a factor of 1.32 on average, where our limit for passing is 1.35, against the measured residual resistivities of 21 crystals with 2 to 26% of vacancies or solutes. It gave 0.6 to 1.3 times the measured value, but 3.5 times for one nitride whose perfect crystal is unstable. It put in the right order all ten pairs that differ only in amount, and whose measured values differ by over 20%. None had interstitials or exchanged atoms, and none was of NiAl, TiN, Ru, Mo, Rh or Ir.", "doubts": ["Some of these results are doubtful; see the notes after them."], "results": {"r²SCAN": {"the residual resistivity, in µΩ·cm": 119, "the same from each cell alone, µΩ·cm": [119, 120, 117], "the same from η of 0.2 to 0.6 eV, µΩ·cm": 121, "the same for the perfect crystal, which should give zero, µΩ·cm": 9.3, "states at the Fermi level, per eV and atom": 0.72, "the perfect crystal's states there": 0.66}, "PBEsol": {"the residual resistivity, in µΩ·cm": 116, "the same from each cell alone, µΩ·cm": [115, 118, 113], "the same from η of 0.2 to 0.6 eV, µΩ·cm": 118, "the same for the perfect crystal, which should give zero, µΩ·cm": 10.5, "states at the Fermi level, per eV and atom": 0.75, "the perfect crystal's states there": 0.67}, "LDA": {"the residual resistivity, in µΩ·cm": 114, "the same from each cell alone, µΩ·cm": [114, 117, 112], "the same from η of 0.2 to 0.6 eV, µΩ·cm": 116, "the same for the perfect crystal, which should give zero, µΩ·cm": 10.4, "states at the Fermi level, per eV and atom": 0.75, "the perfect crystal's states there": 0.66}}, "the methods' range, as % of their mean": 4, "the resistivity over the number of defects for each 100 of all the sites, µΩ·cm": {"r²SCAN": 21, "PBEsol": 20, "LDA": 20}, "the relaxed cells, in PBEsol": {"density, g/cm³": 5.94, "the perfect crystal's density, g/cm³": 6.15, "swelling over the perfect crystal with as many sites, % by volume (unsure by 0.5 points or more)": -1.6, "the largest principal strain of any cell against the perfect crystal, at equal volumes, % (unsure by up to 2 points)": 0.3, "rms move of the atoms from their sites, Å": 0.07, "shortest and typical distance from an atom of the first element to the nearest of the second, Å": {"Al–Al": [2.93, 3.06], "Al–Zr": [2.88, 2.99], "Zr–Zr": [2.93, 3.0]}}, "the first cell": {"vectors, Å": [[-0.003, -12.957, -8.603], [0.0, -8.64, 12.908], [-17.194, -0.003, -0.002]], "atoms, Å": [["Al", -12.85, -17.27, 0.01], ["Al", -10.76, -15.09, 4.33], ["Al", -12.92, -17.29, 4.31], ["Al", -12.94, -12.95, -4.33], ["Al", -12.88, -12.94, -0.02], ["Al", -12.91, -12.94, 4.34], ["Al", -12.94, -12.97, 8.58], ["Al", -12.95, -8.63, -4.34], ["Al", -12.88, -8.64, -0.01], ["Al", -12.86, -8.63, 4.34], ["Al", -12.88, -8.61, 8.61], ["Al", -12.93, -4.35, -0.02], ["Al", -10.75, -15.16, -4.31], ["Al", -12.87, -4.36, 4.31], ["Al", -12.93, -0.03, 0.01], ["Al", -8.61, -17.21, 0.06], ["Al", -6.45, -15.0, 4.34], ["Al", -8.61, -17.27, 4.33], ["Al", -8.59, -12.96, -4.35], ["Al", -6.46, -12.96, 2.22], ["Al", -8.62, -12.96, -0.01], ["Al", -8.56, -12.93, 4.34], ["Al", -6.48, -10.77, 8.6], ["Al", -8.61, -12.98, 8.6], ["Al", -8.59, -8.65, -4.36], ["Al", -8.59, -8.67, -0.01], ["Al", -8.57, -6.44, 6.48], ["Al", -8.57, -8.64, 4.31], ["Al", -8.58, -8.64, 8.64], ["Al", -8.59, -4.32, -0.02], ["Al", -8.58, -4.31, 4.29], ["Al", -8.59, -0.05, 0.01], ["Al", -4.34, -17.24, 0.05], ["Al", -4.28, -17.26, 4.29], ["Al", -4.26, -12.95, -4.34], ["Al", -4.32, -12.95, 0.01], ["Al", -4.33, -12.94, 4.35], ["Al", -4.26, -12.98, 8.59], ["Al", -4.28, -8.64, -4.35], ["Al", -4.32, -8.66, -0.01], ["Al", -4.34, -8.64, 4.34], ["Al", -4.32, -8.63, 8.63], ["Al", -4.25, -2.16, 2.1], ["Al", -4.27, -4.31, -0.04], ["Al", -4.31, -4.34, 4.33], ["Al", -4.26, -0.05, -0.02], ["Al", -17.19, -17.26, 0.0], ["Al", -0.01, -17.28, 4.28], ["Al", -0.03, -12.96, -4.31], ["Al", -17.18, -12.93, -0.01], ["Al", -17.18, -12.91, 4.32], ["Al", -17.19, -10.83, 10.77], ["Al", -17.17, -12.95, 8.61], ["Al", -15.03, -6.54, -4.33], ["Al", -15.04, -8.65, -2.24], ["Al", -17.18, -8.66, -4.34], ["Al", -0.01, -8.64, 0.0], ["Al", -15.03, -8.62, 6.5], ["Al", -0.04, -8.63, 4.32], ["Al", -17.19, -8.61, 8.61], ["Al", 0.0, -4.37, -0.03], ["Al", -0.02, -4.37, 4.33], ["Al", -0.02, -10.82, -6.45], ["Al", -0.01, -0.04, 0.01], ["Zr", -12.88, -15.12, 2.2], ["Zr", -10.72, -15.09, 0.01], ["Zr", -10.73, -17.2, 2.23], ["Zr", -12.96, -15.15, 6.44], ["Zr", -10.75, -17.21, 6.4], ["Zr", -12.97, -10.75, -2.21], ["Zr", -10.76, -10.73, -4.35], ["Zr", -10.78, -12.95, -2.26], ["Zr", -12.88, -10.77, 2.19], ["Zr", -10.75, -10.82, -0.01], ["Zr", -10.79, -13.0, 2.23], ["Zr", -12.93, -10.75, 6.48], ["Zr", -10.73, -10.74, 4.35], ["Zr", -10.78, -13.01, 6.46], ["Zr", -12.91, -10.79, 10.72], ["Zr", -10.79, -10.79, 8.58], ["Zr", -10.79, -4.36, -2.2], ["Zr", -13.04, -6.52, -2.2], ["Zr", -10.73, -6.53, -4.29], ["Zr", -10.7, -8.64, -2.16], ["Zr", -12.85, -6.52, 2.18], ["Zr", -10.76, -6.49, -0.03], ["Zr", -10.68, -8.65, 2.15], ["Zr", -12.92, -6.49, 6.47], ["Zr", -10.68, -6.54, 4.36], ["Zr", -10.62, -8.6, 6.5], ["Zr", -12.9, -19.44, 2.17], ["Zr", -10.69, -6.45, 8.59], ["Zr", -10.72, -8.65, 10.75], ["Zr", -12.92, -2.2, 2.19], ["Zr", -10.77, -2.19, -0.05], ["Zr", -10.75, -4.3, 2.17], ["Zr", -12.8, -15.13, -2.2], ["Zr", -10.67, -4.34, 6.41], ["Zr", -12.89, -10.79, -6.45], ["Zr", -10.78, -19.53, 4.34], ["Zr", -10.77, -13.04, -6.42], ["Zr", -8.53, -15.02, 2.26], ["Zr", -6.49, -15.04, 0.01], ["Zr", -6.48, -17.23, 2.26], ["Zr", -8.59, -15.08, 6.42], ["Zr", -6.45, -17.22, 6.37], ["Zr", -8.59, -10.82, -2.2], ["Zr", -6.42, -10.77, -4.38], ["Zr", -6.44, -12.96, -2.26], ["Zr", -8.56, -10.9, 2.17], ["Zr", -6.46, -10.86, 0.03], ["Zr", -8.54, -10.87, 6.48], ["Zr", -6.46, -10.73, 4.28], ["Zr", -6.44, -12.98, 6.58], ["Zr", -8.56, -10.84, 10.74], ["Zr", -6.43, -4.27, -2.22], ["Zr", -8.58, -6.48, -2.17], ["Zr", -6.45, -6.56, -4.29], ["Zr", -6.45, -8.69, -2.15], ["Zr", -8.59, -6.45, 2.09], ["Zr", -6.43, -6.46, -0.05], ["Zr", -6.47, -8.61, 2.14], ["Zr", -6.47, -6.48, 4.38], ["Zr", -6.52, -8.62, 6.54], ["Zr", -8.61, -19.44, 2.25], ["Zr", -6.52, -6.4, 8.63], ["Zr", -6.46, -8.69, 10.73], ["Zr", -8.66, -2.18, 2.16], ["Zr", -6.42, -2.18, 0.06], ["Zr", -6.4, -4.31, 2.16], ["Zr", -8.64, -15.04, -2.22], ["Zr", -6.35, -15.13, -4.36], ["Zr", -6.5, -17.25, -2.14], ["Zr", -8.59, -10.83, -6.48], ["Zr", -6.41, -19.53, 4.29], ["Zr", -6.41, -13.03, -6.46], ["Zr", -4.42, -15.05, 2.22], ["Zr", -2.19, -15.07, 0.05], ["Zr", -2.16, -17.22, 2.18], ["Zr", -4.32, -15.09, 6.41], ["Zr", -2.08, -15.07, 4.32], ["Zr", -2.12, -17.31, 6.41], ["Zr", -4.29, -10.81, -2.16], ["Zr", -2.14, -10.79, -4.36], ["Zr", -2.13, -12.93, -2.17], ["Zr", -4.37, -10.86, 2.18], ["Zr", -2.16, -10.81, 0.0], ["Zr", -2.11, -12.95, 2.18], ["Zr", -4.38, -10.8, 6.51], ["Zr", -2.17, -10.78, 4.33], ["Zr", -2.1, -12.91, 6.49], ["Zr", -4.34, -10.82, 10.65], ["Zr", -2.06, -10.77, 8.64], ["Zr", -2.1, -4.33, -2.2], ["Zr", -4.29, -6.49, -2.2], ["Zr", -2.13, -6.53, -4.33], ["Zr", -2.17, -8.64, -2.17], ["Zr", -4.32, -6.52, 2.15], ["Zr", -2.15, -6.5, -0.03], ["Zr", -2.21, -8.67, 2.15], ["Zr", -4.32, -6.48, 6.53], ["Zr", -2.2, -6.5, 4.32], ["Zr", -2.22, -8.64, 6.49], ["Zr", -4.29, -19.42, 2.16], ["Zr", -2.13, -6.47, 8.63], ["Zr", -2.12, -8.7, 10.76], ["Zr", -2.11, -2.19, -0.03], ["Zr", -2.19, -4.3, 2.15], ["Zr", -4.3, -15.1, -2.1], ["Zr", -2.19, -15.14, -4.35], ["Zr", -2.17, -4.34, 6.48], ["Zr", -4.32, -10.75, -6.51], ["Zr", -2.09, -19.48, 4.32], ["Zr", -2.12, -13.0, -6.48], ["Zr", -17.17, -15.08, 2.12], ["Zr", -15.01, -15.1, 0.0], ["Zr", -15.05, -17.3, 2.16], ["Zr", -17.12, -15.1, 6.49], ["Zr", -15.12, -15.12, 4.27], ["Zr", -15.11, -17.32, 6.41], ["Zr", -17.13, -10.74, -2.13], ["Zr", -15.12, -10.8, -4.35], ["Zr", -15.06, -13.0, -2.18], ["Zr", -17.18, -10.76, 2.16], ["Zr", -15.02, -10.75, -0.04], ["Zr", -15.02, -12.89, 2.16], ["Zr", -17.14, -10.72, 6.44], ["Zr", -15.04, -10.72, 4.37], ["Zr", -15.05, -12.98, 6.48], ["Zr", -15.1, -10.69, 8.62], ["Zr", -15.09, -4.3, -2.23], ["Zr", -17.06, -6.57, -2.21], ["Zr", -0.05, -6.53, 2.18], ["Zr", -15.05, -6.55, -0.03], ["Zr", -15.03, -8.62, 2.17], ["Zr", -17.15, -6.49, 6.46], ["Zr", -15.05, -6.55, 4.38], ["Zr", -0.01, -19.38, 2.09], ["Zr", -15.04, -6.5, 8.58], ["Zr", -15.11, -8.67, 10.82], ["Zr", -17.15, -2.28, 2.21], ["Zr", -15.09, -2.2, -0.02], ["Zr", -15.05, -4.42, 2.18], ["Zr", -0.06, -15.13, -2.13], ["Zr", -15.11, -15.14, -4.3], ["Zr", -15.03, -17.23, -2.15], ["Zr", -15.12, -19.48, 4.34], ["Zr", -15.11, -12.95, -6.45]]}, "notes_on_the_results": {"doubts": ["The perfect crystal should give zero, but gives 11 µΩ·cm in PBEsol and 10 µΩ·cm in LDA, as the fit can take low transitions between a crystal's own bands for scattering. This value may be too high by about as much."]}, "run_times": ["relaxations with the learned potential PET-MAD, and not DFT, 4 runs (208 atoms): 15 to 31 s each on 4 vCPUs (AMD EPYC, Intel Xeon).", "PBEsol relaxation, in VASP, 8 runs (208 atoms): 1,036 to 10,681 s each on 32 vCPUs (AMD EPYC, Intel Xeon).", "r²SCAN single point with optical matrix elements, in VASP, 6 runs (208 atoms): 4,201 to 8,731 s each on 32 vCPUs (AMD EPYC, Intel Xeon).", "PBEsol single point with optical matrix elements, in VASP, 6 runs (208 atoms): 3,017 to 6,513 s each on 32 vCPUs (AMD EPYC, Intel Xeon).", "LDA single point with optical matrix elements, in VASP, 6 runs (208 atoms): 3,191 to 6,263 s each on 32 vCPUs (AMD EPYC)."]}